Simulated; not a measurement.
{"step": "CH3I* → CH3* + I*", "face": "ScSi(010)", "about": "Part of a network of reactions for the thermal atomic layer deposition of ScSi on itself. The slab was cut from the crystal at rev-vdW-DF2's lattice (a = 3.975, b = 9.870, c = 3.658 Å), and is 7.6 Å thick, with its lowest 50% of atoms held and Sc and Si outermost. In rev-vdW-DF2 it had the lowest surface energy of 26 endings of 9 low-index faces that aren't polar, each in its smallest cell, at chemical potentials midway between those of the film's equilibria with its two neighbouring solids. In rev-vdW-DF2's tests of this slab with Cl, CO and an adatom, a finer k-mesh than the energies' moved an energy of adsorption by up to 0.01 eV (0.6%), a wider cell (where the site was the same) by 0.007 eV (0.3%), and more held layers by 0.02 eV (1.1%), where the percentages are of those energies' mean size. Its low work function can bring the program's warning of density in the vacuum, but 7.5 Å more vacuum moved the energies of HN(CH₃)₂, CH₃ and Br by at most 0.001 eV (0.1% of their binding).", "method": "Plane-wave PAW DFT in our DFT code. rev-vdW-DF2 made the structures and vibrations, from starts that learned potentials proposed, and r²SCAN+rVV10, optB88-vdW and RPBE are single points on those structures. optB88-vdW is close kin to rev-vdW-DF2, so their agreement shows little, and RPBE has no dispersion, so it binds large fragments too weakly. A star marks what is adsorbed. Each fragment is alone in its cell on a clean face, where a film that grows is crowded and rough. Energies are electronic, with no zero-point energy unless they say so. The slab is Sc32Si32, with its lowest 32 atoms held, in a cell of 1.16 nm² by 25 Å, with a dipole correction. Its k-mesh is 2×2 shifted for structures and 3×3 for energies, which are extrapolated from a Gaussian smearing of 0.2 eV. Each energy had a search for lower electronic states. rev-vdW-DF2's also tested for a magnet, and the other methods have spin only where it found one. Wavenumbers are with the slab held still, so by the reduced mass the stretch of a bond to one of its atoms is too low, by up to about half where that atom is much the lighter. Reactants and products are each at their lowest found, and apart, from runs that aren't among those timed here. Free molecules and solids were relaxed in rev-vdW-DF2 too, in cells and meshes of their own, and each method has one cutoff for them and the slab. Atoms count as bonded within 1.22 times the sum of their covalent radii plus 0.1 Å, and hollows of different stacking aren't told apart.", "search": "The learned potential PET-MAD began 18 scans and 40 guesses with the bonds half made, and refined the lowest, which it also tried at 24 other places. Another learned potential climbed from 32 copies of the lowest tops. DFT tried 3 of the lowest paths, and a lower one may exist. Moves between sites and conformers are taken to be faster than the step. One calculator jumped between all these structures, which is the likely cause of any warning on its trajectory's energy.", "known_errors": ["Against 15 barriers of small molecules on Ru, Rh, Ir and NiAl, derived from measurements (three are those of functionals that match molecular beams, one of them RPBE), the mean absolute error was 0.41 eV (46% of the mean size) in rev-vdW-DF2, 0.50 (55%) in r²SCAN+rVV10, 0.35 (39%) in optB88-vdW and 0.16 (18%) in RPBE. On average rev-vdW-DF2 put the 7 from the gas 0.56 eV (77%) too low, the 5 splittings on the surface 0.29 eV (31%) too low and the 3 recombinations 0.28 eV (22%) too high. In rev-vdW-DF2, 29 differences between them of over 0.2 eV (0.87 on average) were 58% off, and 86% had the right sign. So rev-vdW-DF2 missed our pass mark (0.2 eV and 25%, with differences under 50% off and 85% right in sign). RPBE met it. Trends between faces are barely tested. No measured case had a halogen, a precursor or a large ligand, or was on Mo or a silicide.", "A random 162 steps were searched again on PET-MAD alone, about three times as hard and from another seed. In rev-vdW-DF2 its top was over 0.1 eV lower (about 14% of a typical barrier) in 24, and that much higher in 11. Only 10 of the lower ones were converged saddles that lead to the products, and those were at most 0.5 eV lower.", "As a test of the program alone, VASP made r²SCAN+rVV10 single points on the same structures for 1099 steps of smaller fragments without spin. Its barriers differed from our DFT code's by a mean 0.004 eV (0.6% of their mean size), and by at most 0.03."], "outcome": "The top is a saddle that was converged on DFT's forces, with a negative curvature along its mode. DFT relaxations from its two sides gave the structures before and after it. Those could stop at 0.05 eV/Å, so either may be a shelf and no true minimum.", "top_above_the_reactants_eV": {"rev-vdW-DF2": 0.12, "r²SCAN+rVV10": 0.03, "optB88-vdW": 0.07, "RPBE": 0.14, "range": "0.11 eV, of values near zero (0.09 eV without RPBE)"}, "top_above_the_free_molecule_eV": {"rev-vdW-DF2": -0.8, "r²SCAN+rVV10": -0.91, "optB88-vdW": -0.89, "RPBE": -0.23, "range": "0.68 eV, 96% of their mean size (0.11 eV without RPBE)", "signs": "agree"}, "reaction_energy_eV": {"rev-vdW-DF2": -2.32, "r²SCAN+rVV10": -2.57, "optB88-vdW": -2.42, "RPBE": -2.29, "range": "0.28 eV, 12% of their mean size (0.25 eV without RPBE)", "signs": "agree"}, "rates": {"about": "By transition-state theory, at kT/h over the highest in free energy of the top and the two sides, with no tunnelling, diffusion or count of equivalent paths. Where two fragments meet, a constant is per site, and is to be multiplied by both coverages. The adsorbate's atoms vibrate harmonically on a rigid slab, with imaginary modes and those under 50 cm⁻¹ raised to that, which understates the entropy of what is loosely bound.", "°C": [200, 300, 400], "forward": {"rev-vdW-DF2_zero_point_change_to_the_top_eV": -0.06, "rev-vdW-DF2_prefactor_over_the_top_at_300_°C_per_s": "1.0e+13", "log10_rate_constant_per_s": {"rev-vdW-DF2": [12.3, 12.4, 12.6], "r²SCAN+rVV10": [13.0, 13.1, 13.1], "optB88-vdW": [12.8, 12.9, 13.0], "RPBE": [12.1, 12.3, 12.5], "range": [0.9, 0.8, 0.6], "range_without_RPBE": [0.7, 0.7, 0.5]}}, "backward": {"rev-vdW-DF2_zero_point_change_to_the_top_eV": 0.0, "rev-vdW-DF2_prefactor_over_the_top_at_300_°C_per_s": "2.9e+13", "log10_rate_constant_per_s": {"rev-vdW-DF2": [-12.7, -8.1, -4.8], "r²SCAN+rVV10": [-14.6, -9.6, -6.1], "optB88-vdW": [-13.1, -8.4, -5.2], "RPBE": [-12.5, -7.9, -4.7], "range": [2.1, 1.7, 1.4], "range_without_RPBE": [1.9, 1.5, 1.3]}}, "from_the_gas": {"about": "Of an ideal gas that is trapped at every collision, and then either leaves or takes this step, on 15 sites a nm².", "collisions_per_site_and_s_at_10_Pa": [6800.0, 6200.0, 5700.0], "log10_chance_per_collision": {"rev-vdW-DF2": [0.0, 0.0, 0.0], "r²SCAN+rVV10": [0.0, 0.0, 0.0], "optB88-vdW": [0.0, 0.0, 0.0], "RPBE": [-0.1, -0.2, -0.3], "range": [0.1, 0.2, 0.3], "range_without_RPBE": [0.0, 0.0, 0.0]}}}, "in_rev-vdW-DF2": {"apart": {"CH3I*": "I to 2 Sc", "CH3*": "C to 2 Sc", "I*": "I to 2 Sc"}, "along_the_path": {"before": {"eV_against_the_top_on_the_structures_mesh": -0.11, "parting_C1–I5_Å": 2.27, "bonded": "I to 2 Sc"}, "top": {"eV_against_the_top_on_the_structures_mesh": 0.0, "parting_C1–I5_Å": 2.49, "bonded": "I to 2 Sc"}, "after": {"eV_against_the_top_on_the_structures_mesh": -2.16, "parting_C1–I5_Å": 4.53, "bonded": "C to 1 Sc; I to 2 Sc"}}, "at_the_top": {"bonds_to_the_slab_Å": {"I5–Sc(s)": [3.03, 3.09]}, "own_bonds_Å": {"C1–H2": 1.09, "C1–H3": 1.09, "C1–H4": 1.09, "C1–I5": 2.49}, "bader_charge_e": -0.54, "bader_charges_e": {"C1": -0.17, "H2": -0.01, "H3": -0.0, "H4": 0.03, "I5": -0.39}, "work_function_eV": {"clean": 2.93, "with_it": 3.25}, "d_band_centre_of_the_bonded_atoms_when_clean_eV": 1.38, "moment_of_the_cell_μB": 0.63, "largest_move_of_a_slab_atom_Å": 0.12, "wavenumbers_cm-1": "96i 27 38 45 72 80 136 574 625 930 1359 1371 2950 3101 3120", "structure_Å": "C1 0.00 0.00 3.22; H2 0.04 0.90 2.61; H3 -0.71 -0.76 2.89; H4 0.03 0.16 4.30; I5 2.18 -1.03 2.58; Sc(s) 3.36 0.38 0.09; Sc(s) 0.97 -2.23 0.07"}}, "notes": ["No barrier was sought between the gas and its adsorbed state."], "run_times": ["a search for a fragment's poses with the learned potential PET-MAD (69 atoms): 175 s on 16 vCPUs (Intel Xeon).", "a search for a step's saddles with the learned potential PET-MAD (69 atoms): 1,444 s on 16 vCPUs (Intel Xeon).", "rev-vdW-DF2 search for a saddle and its ends in our DFT code, with the learned potential PET-MAD choosing the steps, 2 runs (69 atoms): 92 to 913 s each on 16 vCPUs (AMD EPYC).", "rev-vdW-DF2 relaxation of a slab in our DFT code (64 atoms): 66 s on 16 vCPUs (Intel Xeon).", "rev-vdW-DF2 single point on a slab in our DFT code, with a search for lower electronic states, 3 runs (64 to 69 atoms): 26 to 413 s each on 16 vCPUs (AMD EPYC, Intel Xeon).", "r²SCAN+rVV10 single point on a slab in our DFT code, with a search for lower electronic states, 2 runs (64 to 69 atoms): 99 to 466 s each on 16 vCPUs (AMD EPYC, Intel Xeon).", "optB88-vdW single point on a slab in our DFT code, with a search for lower electronic states, 2 runs (64 to 69 atoms): 34 to 228 s each on 16 vCPUs (AMD EPYC).", "RPBE single point on a slab in our DFT code, with a search for lower electronic states, 2 runs (64 to 69 atoms): 48 to 208 s each on 16 vCPUs (AMD EPYC, Intel Xeon).", "searches for saddles and their ends with a learned potential, and not DFT (69 atoms): 15 s on one shared H100.", "rev-vdW-DF2 force constants of an adsorbate by finite differences in our DFT code (69 atoms): 318 s on 16 vCPUs (AMD EPYC)."]}